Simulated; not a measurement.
{"formula": "HfRu6Ga5", "space_group": "Cmmm", "property": "Mössbauer parameters", "of": {"nucleus": "99Ru"}, "method": {"name": "r²SCAN", "program": "dft", "known_error": "In our tests its isomer shifts missed 11 measured ones by 0.06 mm/s on average, of a range of 1.9."}, "notes": ["The parameters are for atoms at rest. Velocities are for the γ ray of 89.4 keV. The coupling is eQVzz, for the excited level's tabulated quadrupole moment Q of +231 mb (Stone, IAEA, INDC(NDS)-0833, 2021). A site's number counts its element's sites in the structure's order.", "The isomer shift is against Ru metal, from the density at the nucleus by a straight line that is fitted to the measured shifts of 11 sites. Four of those are complex ions, which we calculated in salts of our own choice. We haven't compared this nucleus's calculated couplings with measured ones.", "Spin–orbit coupling is left out, which can move the gradients at and beside Hf. In our tests it moved some heavy elements' by next to nothing, and Bi's in Bi₂Se₃ by over half."], "values": {"sites": {"Ru1": {"isomer_shift_mm_per_s": -0.49, "quadrupole_coupling_mm_per_s": -0.13, "Vzz_1e21_V_per_m2": -1.72, "asymmetry": 0.19, "Vzz_axis": "along c (towards a neighbouring Ru)"}, "Ru2": {"isomer_shift_mm_per_s": -0.55, "quadrupole_coupling_mm_per_s": 0.12, "Vzz_1e21_V_per_m2": 1.61, "asymmetry": 0.41, "Vzz_axis": "towards a neighbouring Ga"}}, "mean_isomer_shift_mm_per_s": -0.53}, "structure": {"cell": {"a": 4.307, "b": 12.852, "c": 6.085}, "sites": [["Hf", "2a", 0, 0, 0], ["Ru", "4l", 0, 0.5, 0.265], ["Ru", "8n", 0, 0.173, 0.2536], ["Ga", "2d", 0, 0, 0.5], ["Ga", "4i", 0, 0.3379, 0], ["Ga", "4j", 0, 0.3348, 0.5]], "relaxed_in": "r²SCAN", "starting_structure": "a calculated one from the Alexandria database"}, "ground_state": {"method": "r²SCAN", "program": "dft", "energy_above_hull_meV_per_atom": 0, "magnetic_order": "none"}, "notes_on_the_results": {"notes": ["At Ru1, a coarser mesh of k-points changes the quadrupole coupling by 0.01 mm/s.", "At Ru2, a coarser mesh of k-points changes the quadrupole coupling by 0.01 mm/s.", "By Löwdin's projections, Ru1's d orbitals hold 7.52 electrons, and dxy + dx²−y² − (dxz + dyz)/2 − dz² is +0.02, with z along the axis of Vzz; Ru2's d orbitals hold 7.48 electrons, and dxy + dx²−y² − (dxz + dyz)/2 − dz² is +0.04, with z along the axis of Vzz. These counts move charge from anions to cations, so they compare only between sites with like neighbours, and to about 0.03 electron. A positive imbalance makes Vzz more positive, but uneven p orbitals, which aren't counted, often outweigh it."]}, "run_times": {"this_property": ["r²SCAN single point with electric field gradients, 2 runs (12 atoms): 12 s (540 k-points) and 21 s (1,050 k-points) on 16 vCPUs (AMD EPYC).", "r²SCAN single point (12 atoms, 540 k-points): 17 s on 16 vCPUs (AMD EPYC).", "Together these used 13 vCPU-minutes."]}}